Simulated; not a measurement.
{"step": "Ta(NH2)F5* → TaF5* + NH2*", "face": "ε-TaN(10-11)", "about": "Part of a network of reactions for the thermal atomic layer deposition of TaN on itself. The slab was cut from the crystal at rev-vdW-DF2's lattice (a = 5.210, c = 2.913 Å), and is 9.2 Å thick, with its lowest 58% of atoms held and N outermost. In rev-vdW-DF2 it had the lowest surface energy of 12 endings with the film's own formula, of 4 low-index faces that aren't polar, each in its smallest cell. In rev-vdW-DF2's tests of this slab with Cl, CO and an adatom, a finer k-mesh than the energies' moved an energy of adsorption by up to 0.02 eV (0.7%), a wider cell (where the site was the same) by 0.006 eV (0.3%), and more held layers by 0.03 eV (1.1%), where the percentages are of those energies' mean size. Vibrations are taken on a rigid slab, so by the reduced mass the stretch of a bond to one of its N, other than H's, can be a quarter or more too low. The film is taken to be this form of the crystal, though it may grow in another, or be amorphous.", "method": "Plane-wave PAW DFT in our DFT code. rev-vdW-DF2 made the structures and vibrations, from starts that learned potentials proposed, and r²SCAN+rVV10, optB88-vdW and RPBE are single points on those structures. optB88-vdW is close kin to rev-vdW-DF2, so their agreement shows little, and RPBE has no dispersion, so it binds large fragments too weakly. A star marks what is adsorbed. Each fragment is alone in its cell on a clean face, where a film that grows is crowded and rough. Energies are electronic, with no zero-point energy unless they say so. The slab is Ta48N48, with its lowest 56 atoms held, in a cell of 1.12 nm² by 25 Å, with a dipole correction. Its k-mesh is 2×2 shifted for structures and 3×3 shifted for energies, which are extrapolated from a Gaussian smearing of 0.2 eV. Each energy had a search for lower electronic states. rev-vdW-DF2's also tested for a magnet, and the other methods have spin only where it found one. Wavenumbers are with the slab held still, so by the reduced mass the stretch of a bond to one of its atoms is too low, by up to about half where that atom is much the lighter. Reactants and products are each at their lowest found, and apart, from runs that aren't among those timed here. For a metal complex that any cycle doses, a whole silane, H2, O2, O3 and N2O, that is only among the forms in which it lands from the gas. Atoms count as bonded within 1.22 times the sum of their covalent radii plus 0.1 Å, and hollows of different stacking aren't told apart.", "search": "The learned potential PET-MAD began 18 scans and 40 guesses with the bonds half made, and refined the lowest, which it also tried at 24 other places. Another learned potential climbed from 32 copies of the lowest tops. A second search began from a low pose of Ta(NH2)F5* that DFT had relaxed, and DFT also tried pulling that apart. DFT tried 3 of the lowest paths, and a lower one may exist. Moves between sites and conformers are taken to be faster than the step. One calculator jumped between all these structures, which is the likely cause of any warning on its trajectory's energy.", "known_errors": ["Against 15 barriers of small molecules on Ru, Rh, Ir and NiAl, derived from measurements (three are those of functionals that match molecular beams, one of them RPBE), the mean absolute error was 0.41 eV (46% of the mean size) in rev-vdW-DF2, 0.50 (55%) in r²SCAN+rVV10, 0.35 (39%) in optB88-vdW and 0.16 (18%) in RPBE. On average rev-vdW-DF2 put the 7 from the gas 0.56 eV (77%) too low, the 5 splittings on the surface 0.29 eV (31%) too low and the 3 recombinations 0.28 eV (22%) too high. In rev-vdW-DF2, 29 differences between them of over 0.2 eV (0.87 on average) were 58% off, and 86% had the right sign. So rev-vdW-DF2 missed our pass mark (0.2 eV and 25%, with differences under 50% off and 85% right in sign). RPBE met it. Trends between faces are barely tested. No measured case had a halogen, a precursor or a large ligand, or was on Mo or a silicide.", "In all 26 whole reactions that were checked against tabulated enthalpies (of metal halides, carbonyls and RuO₄), all four methods put the way from the gaseous precursor to the film too far uphill, by a mean 1.6 to 1.9 eV a molecule (47% to 57% of the mean size). Their spread doesn't show this error, and how it's shared among the steps is unknown.", "A random 162 steps were searched again on PET-MAD alone, about three times as hard and from another seed. In rev-vdW-DF2 its top was over 0.1 eV lower (about 14% of a typical barrier) in 24, and that much higher in 11. Only 10 of the lower ones were converged saddles that lead to the products, and those were at most 0.5 eV lower.", "As a test of the program alone, VASP made r²SCAN+rVV10 single points on the same structures for 1099 steps of smaller fragments without spin. Its barriers differed from our DFT code's by a mean 0.004 eV (0.6% of their mean size), and by at most 0.03."], "outcome": "The top is a saddle that was converged on DFT's forces, with a negative curvature along its mode. DFT relaxations from its two sides gave the structures before and after it. Those could stop at 0.05 eV/Å, so either may be a shelf and no true minimum.", "top_above_the_reactants_eV": {"r²SCAN+rVV10": 1.23, "optB88-vdW": 0.97, "RPBE": 0.57}, "reaction_energy_eV": {"rev-vdW-DF2": -1.21, "r²SCAN+rVV10": -1.16, "optB88-vdW": -1.24, "RPBE": -1.6, "range": "0.44 eV, 34% of their mean size (0.08 eV without RPBE)", "signs": "agree"}, "rates": {"about": "By transition-state theory, at kT/h over the highest in free energy of the top and the two sides, with no tunnelling, diffusion or count of equivalent paths. Where two fragments meet, a constant is per site, and is to be multiplied by both coverages. The adsorbate's atoms vibrate harmonically on a rigid slab, with imaginary modes and those under 50 cm⁻¹ raised to that, which understates the entropy of what is loosely bound.", "°C": [200, 300, 400], "forward": {"rev-vdW-DF2_zero_point_change_to_the_top_eV": -0.07, "rev-vdW-DF2_prefactor_over_the_top_at_300_°C_per_s": "8.1e+13", "log10_rate_constant_per_s": {"rev-vdW-DF2": [3.8, 5.7, 7.0], "r²SCAN+rVV10": [1.5, 3.8, 5.4], "optB88-vdW": [4.2, 6.0, 7.2], "RPBE": [8.5, 9.5, 10.3], "range": [7.0, 5.7, 4.9], "range_without_RPBE": [2.7, 2.2, 1.8]}}, "backward": {"rev-vdW-DF2_zero_point_change_to_the_top_eV": -0.04, "rev-vdW-DF2_prefactor_over_the_top_at_300_°C_per_s": "4.9e+13", "log10_rate_constant_per_s": {"rev-vdW-DF2": [-9.6, -5.5, -2.6], "r²SCAN+rVV10": [-11.3, -6.9, -3.8], "optB88-vdW": [-9.5, -5.4, -2.5], "RPBE": [-9.0, -5.0, -2.2], "range": [2.3, 1.9, 1.6], "range_without_RPBE": [1.8, 1.5, 1.3]}}}, "in_rev-vdW-DF2": {"apart": {"Ta(NH2)F5*": "Ta to 2 N and 4 Ta; F to 1 Ta; F to 2 Ta (×2); N to 1 Ta", "TaF5*": "Ta to 1 N and 4 Ta; F to 1 Ta (×3)", "NH2*": "N to 2 Ta"}, "along_the_path": {"before": {"eV_against_the_top_on_the_structures_mesh": -0.54, "parting_Ta1–N7_Å": 2.27, "bonded": "Ta to 1 N and 2 Ta; F to 1 Ta; F to 2 Ta; N to 1 Ta"}, "top": {"eV_against_the_top_on_the_structures_mesh": 0.0, "parting_Ta1–N7_Å": 3.09, "bonded": "Ta to 1 N and 2 Ta; F to 1 Ta; F to 2 Ta; N to 1 Ta"}, "after": {"eV_against_the_top_on_the_structures_mesh": -1.4, "parting_Ta1–N7_Å": 3.89, "bonded": "Ta to 1 N and 2 Ta; F to 1 Ta; F to 2 Ta; N to 2 Ta"}}, "at_the_top": {"bonds_to_the_slab_Å": {"Ta1–N(s)": [2.01], "Ta1–Ta(s)": [3.25, 3.35], "F2–Ta(s)": [2.11], "F4–Ta(s)": [2.24, 2.25], "N7–Ta(s)": [2.05]}, "own_bonds_Å": {"Ta1–F2": 2.15, "Ta1–F3": 1.86, "Ta1–F4": 2.31, "Ta1–F5": 1.89, "Ta1–F6": 1.87, "N7–H8": 1.02, "N7–H9": 1.02}, "bader_charge_e": -0.93, "bader_charges_e": {"Ta1": 2.93, "F2": -0.74, "F3": -0.6, "F4": -0.78, "F5": -0.65, "F6": -0.64, "N7": -1.21, "H8": 0.39, "H9": 0.36}, "work_function_eV": {"clean": 4.28, "with_it": 4.64}, "d_band_centre_of_the_bonded_atoms_when_clean_eV": 0.9, "largest_move_of_a_slab_atom_Å": 0.19, "wavenumbers_cm-1": "157i 52 53 67 102 135 158 161 170 208 244 263 280 289 311 329 394 457 549 596 624 630 656 668 1499 3384 3471", "structure_Å": "Ta1 0.00 0.00 1.92; F2 -1.46 -1.54 1.59; F3 0.74 -1.35 2.96; F4 -0.46 1.88 0.67; F5 -1.05 0.85 3.25; F6 1.55 1.02 2.18; N7 -2.92 0.75 1.26; H8 -2.97 -0.16 1.73; H9 -3.25 1.45 1.92; Ta(s) 0.01 0.92 -1.30; Ta(s) -1.29 -1.73 -0.51; N(s) 0.45 -0.66 0.08; Ta(s) -1.29 3.60 -0.53; Ta(s) -3.51 0.87 -0.70"}}, "doubts": ["Some of these results are doubtful; see the notes after them."], "notes_on_the_results": {"doubts": ["Ta(NH2)F5* is 0.27 eV higher in rev-vdW-DF2 in the lowest pose found with no bond past the usual limit."]}, "run_times": ["a search for a fragment's poses with the learned potential PET-MAD (105 atoms): 1,053 s on 16 vCPUs (AMD EPYC).", "a search for a step's saddles with the learned potential PET-MAD, 2 runs (105 atoms): 2,014 to 2,832 s each on 16 vCPUs (Intel Xeon).", "rev-vdW-DF2 search for a saddle and its ends in our DFT code, with the learned potential PET-MAD choosing the steps, 4 runs (105 atoms): 1,453 to 9,472 s each on 16 vCPUs (AMD EPYC, Intel Xeon).", "rev-vdW-DF2 relaxation of a slab in our DFT code (96 atoms): 72 s on 16 vCPUs (AMD EPYC).", "rev-vdW-DF2 single point on a slab in our DFT code, with a search for lower electronic states, 3 runs (96 to 105 atoms): 51 to 1,028 s each on 16 vCPUs (AMD EPYC, Intel Xeon).", "r²SCAN+rVV10 single point on a slab in our DFT code, with a search for lower electronic states, 2 runs (96 to 105 atoms): 299 to 514 s each on 16 vCPUs (AMD EPYC, Intel Xeon).", "optB88-vdW single point on a slab in our DFT code, with a search for lower electronic states, 2 runs (96 to 105 atoms): 78 to 185 s each on 16 vCPUs (AMD EPYC).", "RPBE single point on a slab in our DFT code, with a search for lower electronic states, 2 runs (96 to 105 atoms): 153 to 343 s each on 16 vCPUs (Intel Xeon).", "searches for saddles and their ends with a learned potential, and not DFT (105 atoms): 42 s on one shared H100.", "rev-vdW-DF2 force constants of an adsorbate by finite differences in our DFT code, 2 runs (105 atoms): 970 to 1,336 s each on 16 vCPUs (AMD EPYC, Intel Xeon)."]}